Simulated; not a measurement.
{"formula": "PdV2O6", "space_group": "C2/m", "property": "relaxed structure and formation energy", "method": {"name": "r²SCAN", "program": "dft", "known_error": "On oxides and halides in our tests, it missed measured formation enthalpies by 0.07 eV per atom and volumes by 1% on average. Its competing phases and elements may have used any of our builds. Put on one zero, their energies agreed within 0.13 meV per atom in nine of ten, but about one magnetic run in fifty ended in another state."}, "notes": ["A learned potential took the relaxation's first steps, and DFT finished it. No distortion of lower symmetry was looked for, except any that an order of spins or orbitals brings, so the crystal may be unstable against one.", "The hull is built from a list of measured and predicted phases of these elements, in the same method. Most of those were relaxed by a learned potential and then loosely by DFT, which in a few left the potential's cell as it was.", "In our tests the cohesive energies of 22 transition metals missed by 0.4 eV per atom on average, and a compound carries its elements' errors in proportion.", "A label such as O1 counts that element's sites, in the structure's order.", "The formation energy is relative to fcc Pd (ferromagnetic in r²SCAN, unlike the real metal; the moments lower that metal by about 10 meV per Pd atom), bcc V and O₂ molecules."], "caution": "Some of these results are doubtful; see the notes after them.", "structure": {"cell": {"a": 9.265, "b": 3.577, "c": 6.471, "beta": 110.94}, "sites": [["Pd", "2a", 0, 0, 0], ["V", "4i", 0.1911, 0, 0.6482], ["O", "4i", 0.0261, 0, 0.713], ["O", "4i", 0.3025, 0, 0.4277], ["O", "4i", 0.3391, 0, 0.8879]], "relaxed_in": "r²SCAN", "before_relaxation": {"source": "a calculated one from the Alexandria database", "space_group": "C2/m", "cell": {"a": 9.433, "b": 3.648, "c": 6.547, "beta": 111.5}, "sites": [["Pd", "2a", 0, 0, 0], ["V", "4i", 0.1897, 0, 0.6439], ["O", "4i", 0.0246, 0, 0.7112], ["O", "4i", 0.3027, 0, 0.4284], ["O", "4i", 0.3404, 0, 0.888]]}}, "values": {"formation_energy_eV_per_atom": -2.01, "energy_above_hull_meV_per_atom": 47, "cohesive_energy_eV_per_atom": 5.4, "band_gap_eV": 0.38, "gap_is_direct": false, "least_direct_gap_eV": 0.56, "density_g_per_cm3": 5.05, "volume_Å3_per_atom": 11.13, "magnetic_order": "none", "dimensions_of_bonding": 3, "is_polar": false, "nearest_neighbours_Å": {"V–O": 1.66, "Pd–O": 1.96}, "neighbours": {"Pd": "6 O (2 at 1.96 and 4 at 2.27 Å, the nearest two 180° apart)", "V": "6 O (5 at 1.66 to 2.04 and 1 at 2.48 Å) [VO₆ octahedron, uneven bonds, angles 75 to 106°]", "O1": "2 V at 1.72 and 2.48 Å and 1 Pd at 1.96 Å", "O2": "3 V (2 at 1.86 and 1 at 2.04 Å)", "O3": "1 V at 1.66 Å and 2 Pd at 2.27 Å"}, "shortest_distances_of_other_pairs_Å": {"V–V": 3.09, "Pd–V": 3.35, "Pd–Pd": 3.58}, "lowest_mixture_of_other_formulas": [{"formula": "V2O5", "space_group": "P4/n", "share_of_atoms": 0.778, "formation_energy_eV_per_atom": -2.478, "structure_is_from": "our own calculations"}, {"formula": "PdO", "space_group": "P4_2/mmc", "share_of_atoms": 0.222, "formation_energy_eV_per_atom": -0.586, "structure_is_from": "the Materials Project"}], "energy_above_that_mixture_meV_per_atom": 47}, "notes_on_the_results": {"notes": ["With a gap as narrow as this crystal's, r²SCAN can put the wrong valley lowest, as it does in Ge.", "Through its 6 O, Pd shares edges with 2 Pd, and corners with 8 V. Through its 6 O, V shares edges with 3 V, and corners with 4 Pd and 2 V (V–O–V 148°).", "Another structure of this formula, one from Alexandria in space group C2/c, lies 26 meV per atom below the crystal. That structure has a formation energy of −2.036 eV per atom and 14.0 Å³ per atom, and is listed with 18 atoms in its primitive cell. On its own mesh of k-points, that structure's gap is 0.8 eV in r²SCAN (a full calculation, which looks between those k-points, may find it up to 1 eV narrower, or closed).", "The V₂O₅ in the mixture lies 12 meV per atom below a measured form, which is in space group Pmmn (COD 2020756).", "No lower state came from starting with parallel or opposed spins.", "The band gap is indirect, from a point near k = (0, 0.32, 0.5) to a point near k = (0, 0.23, 0). The least direct gap lies at a point near k = (0, 0.22, 0). Here k is in the reciprocal axes of the conventional cell.", "In r²SCAN, a gap as narrow as this crystal's is often half the real one, or less."]}, "run_times": {"relaxation_and_ground_state": ["The learned potential PET-OMat, first guess at the structure, which DFT may not use (9 atoms): 12 s on 4 vCPUs (AMD EPYC).", "r²SCAN single point, 6 runs (9 atoms): from 7 s (120 k-points, spin-polarised, light settings) to 24 s (480 k-points) on 4 vCPUs (Intel Xeon), summing to 75 s.", "r²SCAN relaxation (9 atoms, 200 k-points, 7 steps): 6 s on 16 vCPUs (Intel Xeon).", "r²SCAN single point with band energies (9 atoms, 240 k-points, bands at 336 k-points): 8 s on 16 vCPUs (Intel Xeon).", "r²SCAN single point with band energies (9 atoms, 240 k-points, bands at 21 k-points): 7 s on 4 vCPUs (Intel Xeon).", "Together these used 10 vCPU-minutes."]}}